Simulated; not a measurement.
{"formula": "KMgPuBr6", "space_group": "P-31c", "property": "magnetic ground state among collinear orders", "method": {"name": "r²SCAN+U (U = 1 eV on Pu)", "program": "dft", "known_error": "Our tests don't give its error for the magnetic order of a compound of Np or Pu, and it can choose the wrong order, or give one to a crystal that really has none."}, "notes": ["The moments are spins alone, and a site's is that within a sphere whose radius is about 0.4 of its atom's shortest bond.", "The values with spin–orbit coupling rest on a further run, with no atom moved and the spins started along c. All the others leave it out. A small change in an actinide's spin doesn't show that the coupling matters little.", "The moments on plutonium are the spins alone, without the orbital moment, which opposes the spin and is usually as large or larger. The real moments on plutonium, and their order, may be quite different, or they may vanish. With five 5f electrons plutonium's real moment is about 1 μB at most, and with six it is zero, so a larger spin here doesn't mean a larger real moment.", "With spin–orbit coupling a gap in r²SCAN+U is usually too narrow, so it needn't be nearer the real one than the gap without."], "caution": "Some of these results are doubtful; see the notes after them.", "values": {"magnetic_order": "ferromagnetic", "kind_of_order_is_decided_in_this_method": false, "net_moment_μB_per_formula_unit": 5.0, "magnetisation_T": 0.18, "site_moments_μB": {"Pu": 4.81}, "with_spin_orbit": {"sizes_of_spin_moments_μB": {"Pu": 4.65}, "net_spin_moment_μB_per_formula_unit": 4.86}, "without_it_on_the_same_k_points": {"sizes_of_spin_moments_μB": {"Pu": 4.81}, "net_spin_moment_μB_per_formula_unit": 5.0}}, "structure": {"cell": {"a": 7.239, "c": 14.138}, "sites": [["K", "2b", 0, 0, 0], ["Mg", "2c", "1/3", "2/3", 0.25], ["Pu", "2d", "2/3", "1/3", 0.25], ["Br", "12i", 0.0209, 0.3762, 0.1387]], "relaxed_in": "r²SCAN+U (U = 1 eV on Pu)", "starting_structure": "a calculated one from the Alexandria database"}, "ground_state": {"method": "r²SCAN+U", "program": "dft", "energy_above_hull_meV_per_atom": 21}, "notes_on_the_results": {"notes": ["The magnetic order is undecided, since the lowest states are too close to rank with confidence. One of them has opposed spins and no net moment, and the values are for another. The spins lie 7.2 Å or more apart and hardly couple, so they would be paramagnetic at all but the lowest temperatures.", "This is the lowest state found from nine collinear starts. With the full k-points, and relaxed only where that promised a gain, the best other state, in which the share of Pu–Pu pairs that are opposed is none at 7.24 Å and all at 8.20 Å, lies within 0.1 meV per Pu of it.", "An order of the f orbitals shifts atoms by up to 0.02 Å, which is averaged out in the structure that is given.", "The electrons with a U may settle in several states, and this is the lowest that a search found in this cell. The orbitals with a U have less symmetry than the starting structure, and the atoms were free to follow. A run that starts from free atoms' orbitals, with high parallel spins, ends instead in a metal. That lies 54 meV per atom above the lowest state that a search of the orbitals finds, with both on a starting guess that a learned potential had relaxed and DFT hadn't."]}}